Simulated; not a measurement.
{"formula": "HfZr3S6", "space_group": "C2/m", "property": "band gap", "method": {"name": "HSE06, without phonons or spin–orbit coupling", "program": "dft", "known_error": "In our tests HSE06 closed several narrow gaps, of up to 0.3 eV, and an optical one of 0.75 eV. A zero can also be false where the real crystal has a lower symmetry."}, "notes": ["The calculation keeps the crystal's symmetry, so it could miss a gap that needs orbitals or charges to order, or atoms to pair."], "values": {"band_gap_eV": 0.0}, "structure": {"cell": {"a": 6.264, "b": 10.83, "c": 6.332, "beta": 109.03}, "sites": [["Hf", "2a", 0, 0, 0], ["Zr", "2d", 0, 0.5, 0.5], ["Zr", "4h", 0, 0.1769, 0.5], ["S", "4i", 0.247, 0, 0.7483], ["S", "8j", 0.2468, 0.167, 0.2363]], "relaxed_in": "r²SCAN", "starting_structure": "a calculated one, made by putting other elements into a structure from the Materials Project or the Crystallography Open Database and relaxing it with the learned potential PET-OMat"}, "ground_state": {"method": "r²SCAN", "program": "dft", "energy_above_hull_meV_per_atom": 6, "band_gap_eV": 0.0, "band_gap_with_spin_orbit_eV": 0.0, "magnetic_order": "none"}, "run_times": {"this_property": ["HSE06 single point with band energies (10 atoms, 84 k-points, bands at 9 k-points): 31 s on 16 vCPUs (AMD EPYC)."]}}